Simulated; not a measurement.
{"formula": "CaScAl", "space_group": "P6_3/mmc", "property": "Bader charges", "method": {"name": "r²SCAN, with Bader's analysis of the density", "program": "our DFT code", "known_error": "In our tests on over 100 crystals, our DFT code's and VASP's mean charges of an element differed by 0.01 e in the median, and by about 0.3 e at most, in perchlorates, where our DFT code's match a calculation with all the electrons."}, "notes": ["A Bader charge is not an oxidation state: in a salt it's usually smaller, and in an alloy it also counts how the atoms share the space.", "Our own script averages the atoms' charges, and gives any maximum of the density on a bond between two like atoms of a non-metal or metalloid to those atoms.", "Electrons between the atoms, as in an electride, count as an atom's unless the density has a maximum there."], "values": {"mean_charges_e": {"Ca": 1.22, "Sc": 1.17, "Al": -2.39}, "mean_basin_volumes_Å3": {"Ca": 15.2, "Sc": 16.6, "Al": 43.1}}, "structure": {"cell": {"a": 5.089, "c": 6.678}, "sites": [["Ca", "2a", 0, 0, 0], ["Sc", "2c", "1/3", "2/3", 0.25], ["Al", "2d", "1/3", "2/3", 0.75]], "relaxed_in": "r²SCAN", "starting_structure": "a calculated one from the Alexandria database"}, "ground_state": {"method": "r²SCAN", "program": "our DFT code", "energy_above_hull_meV_per_atom": 122, "magnetic_order": "none"}, "run_times": {"this_property": ["Our DFT code, r²SCAN single point with Bader charges (6 atoms, 800 k-points): 26 s on 4 vCPUs (Intel Xeon)."]}}